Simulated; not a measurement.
{"formula": "PtRu2(NH3)10Cl10", "space_group": "C2/m", "property": "Mössbauer parameters", "of": {"nucleus": "99Ru"}, "method": {"name": "r²SCAN+rVV10", "program": "dft", "known_error": "In our tests its isomer shifts missed 11 measured ones by 0.06 mm/s on average, of a range of 1.9."}, "notes": ["The parameters are for atoms at rest. Velocities are for the γ ray of 89.4 keV. The coupling is eQVzz, for the excited level's tabulated quadrupole moment Q of +231 mb (Stone, IAEA, INDC(NDS)-0833, 2021).", "The hyperfine field rests on the calculated magnetic order, leaves out its orbital and dipolar parts, which can be as large, and isn't given as a value. In our tests on two oxides, with parallel spins, it was 0.9 and 2.9 times the measured one.", "The isomer shift is against Ru metal, from the density at the nucleus by a straight line that is fitted to the measured shifts of 11 sites. Four of those are complex ions, which we calculated in salts of our own choice. We haven't compared this nucleus's calculated couplings with measured ones.", "Spin–orbit coupling is left out, which can move the gradients at and beside Pt. In our tests it moved some heavy elements' by next to nothing, and Bi's in Bi₂Se₃ by over half.", "The gradients are those of the magnetic state, whose order, uneven filling of the orbitals or slight distortion can give a site a gradient or an asymmetry that the structure's symmetry forbids.", "The gradient at Ru depends on how its open d shell is filled, which spin–orbit coupling, left out here, can change. In our tests on four salts of Fe with nearly degenerate d orbitals, the splittings were mostly 1.6 to 3 times too large.", "The remaining notes are on the crystal's structure and ground state.", "Without a U, the gap in r²SCAN+rVV10 of a compound with moments on an open d shell can be several times too narrow.", "The magnetic orders were compared without spin–orbit coupling, which is strong on Ru, and can change which is lowest.", "r²SCAN+rVV10 can choose the wrong magnetic order, or give one to a crystal that really has none."], "caution": "The crystal's structure or ground state is in some doubt; see the notes after the results.", "values": {"sites": {"Ru": {"isomer_shift_mm_per_s": -0.45, "quadrupole_coupling_mm_per_s": -1.78, "Vzz_1e21_V_per_m2": -23.0, "asymmetry": 0.33, "Vzz_axis": "along b", "contact_hyperfine_field_T": null}}}, "structure": {"cell": {"a": 11.037, "b": 7.915, "c": 13.287, "beta": 99.38}, "sites": [["Pt", "2a", 0, 0, 0], ["Ru", "4i", 0.3265, 0, 0.6985], ["N", "4i", 0.5019, 0, 0.7873], ["N", "8j", 0.1135, 0.3088, 0.394], ["N", "8j", 0.2348, 0.3122, 0.2084], ["H", "4i", 0.4339, 0, 0.2611], ["H", "8j", 0.0186, 0.3973, 0.8339], ["H", "8j", 0.0216, 0.2829, 0.38], ["H", "8j", 0.1325, 0.344, 0.4691], ["H", "8j", 0.1584, 0.1968, 0.3888], ["H", "8j", 0.182, 0.2964, 0.1385], ["H", "8j", 0.18, 0.1556, 0.8057], ["H", "8j", 0.2577, 0.3031, 0.7567], ["Cl", "4g", 0, 0.2929, 0], ["Cl", "4i", 0.0102, 0, 0.1775], ["Cl", "4i", 0.1318, 0, 0.5983], ["Cl", "4i", 0.2144, 0, 0.0208], ["Cl", "4i", 0.3197, 0, 0.3776]], "relaxed_in": "r²SCAN+rVV10", "starting_structure": "a calculated one from the Materials Cloud three-dimensional crystals database, as copied in the data set Massive Atomic Diversity"}, "ground_state": {"method": "r²SCAN+rVV10", "program": "dft", "energy_above_hull_meV_per_atom": 46, "magnetic_order": "ferromagnetic", "kind_of_order_is_decided_in_this_method": false}, "notes_on_the_results": {"notes": ["At Ru the calculation gives a contact hyperfine field of −20.0 T, counted as positive along the crystal's net spin moment.", "By Löwdin's projections, Ru's d orbitals hold 6.65 electrons, and dxy + dx²−y² − (dxz + dyz)/2 − dz² is −0.68, with z along the axis of Vzz. These counts move charge from anions to cations, so they compare only between sites with like neighbours, and to about 0.03 electron. A positive imbalance makes Vzz more positive, but uneven p orbitals, which aren't counted, often outweigh it.", "The remaining notes are on the crystal's structure and ground state.", "The magnetic order is undecided, since the lowest states are too close to rank with confidence.", "The gap depends on the order: in r²SCAN+rVV10 and on the same k-points, another state, with opposed spins and no net moment, has a gap that is 0.05 eV wider."]}, "run_times": {"this_property": ["r²SCAN+rVV10 single point with electric field gradients (53 atoms, 72 k-points, spin-polarised): 94 s on 16 vCPUs (Intel Xeon).", "r²SCAN+rVV10 single point (53 atoms, 72 k-points, spin-polarised): 50 s on 16 vCPUs (AMD EPYC).", "Together these used 38 vCPU-minutes."]}}